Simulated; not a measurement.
{"formula": "Bi12SiO20", "space_group": "I23", "property": "point defect", "of": {"defect": "Pb on Bi's site"}, "method": {"name": "HSE06 supercell at one k-point, with the atoms held where r²SCAN left them after a search in PBEsol, and corrected for its size", "program": "VASP 6.6.1, with our DFT code for the band gap and the permittivities, and pydefect 0.10.1 for the correction", "known_error": "Only two deep acceptors' levels were checked, which were 0.06 and 0.13 eV deeper than measured."}, "notes": ["Charges from +1 to −1 were calculated, in a supercell of 66 atoms whose images lie 10.1 Å apart. There, at one mean-value k-point, away from Γ, VASP relaxed seven defect structures with PBEsol, and then, with r²SCAN, the best at each charge that the defect held. A relaxation stops, often at its first step in the second functional, once it is predicted to gain under 4 meV more in the first or 8 meV in the second, and that gain is counted. One that runs out of steps may have up to 50 meV left. The size correction (after Kumagai and Oba) uses a static permittivity of 42.", "Spin–orbit coupling is left out, and could move a level in the 6p shell of Pb by half an eV or more, though hardly one in its 6s shell.", "Only the nearest neighbours are listed, so longer bonds may be left out.", "In such a compound of Bi, HSE06's gap may be too wide as well as too narrow, and the levels' depths err with it.", "The remaining notes are on the crystal's structure and ground state.", "With spin–orbit coupling a gap in r²SCAN is usually too narrow, so it needn't be nearer the real one than the gap without."], "caution": "The crystal's structure or ground state is in some doubt; see the notes after the results.", "values": {"host_band_gap_eV": 3.61, "stable_charges": [1, -1], "transition_levels": [{"charges": "+1/-1", "above_valence_band_eV": 0.88, "below_conduction_band_eV": 2.73}]}, "structure": {"cell": {"a": 10.147}, "sites": [["Bi", "24f", 0.0162, 0.1759, 0.3178], ["Si", "2a", 0, 0, 0], ["O", "8c", 0.1972, 0.1972, 0.1972], ["O", "8c", 0.4061, 0.4061, 0.4061], ["O", "24f", 0.0136, 0.3667, 0.7503]], "relaxed_in": "r²SCAN", "starting_structure": "a measured one from the Crystallography Open Database"}, "ground_state": {"method": "r²SCAN", "program": "our DFT code", "energy_above_hull_meV_per_atom": 0, "magnetic_order": "none"}, "notes_on_the_results": {"notes": ["VASP then ran HSE06 on four of the defect's structures and on the perfect cell, with the atoms held. Those are the states that were stable in r²SCAN or might become so, and the hybrid hasn't tested any other charge. The valence-band top is the perfect cell's highest level, moved by r²SCAN's step from its k-point to the true top, and the gap of 3.6 eV is HSE06's by our DFT code. These values leave out spin–orbit coupling, which narrows the ground state's gap by 0.35 eV.", "As the Fermi level rises through the gap, the defect's charge goes from +1 to −1. (+1/−1) lies 0.88 eV above the valence-band top and 2.73 eV below the conduction-band bottom. It takes more than one electron at once (negative U), and there the charge 0 lies 0.16 eV higher.", "Counting from the valence-band top, the study from r²SCAN's energies, in the same gap, has (+1/−1) at 0.89 eV.", "At a charge of −1, it has 3 O at 2.21 to 2.39 Å, where Bi had 3 O at 2.08 to 2.22 Å. At a charge of +1, it has 5 O at 2.07 to 2.32 Å, where Bi had 3 O at 2.08 to 2.22 Å.", "The remaining notes are on the crystal's structure and ground state.", "The ground state's band edges weren't searched for again with spin–orbit coupling, so its gap with that may be too wide.", "Without spin–orbit coupling, a wide gap in r²SCAN of an oxide of Bi is typically within about 10% of the measured edge of absorption."]}, "run_times": {"this_property": ["Our DFT code, r²SCAN single point (33 atoms, 5×5×5 k-mesh): 23 s on 16 vCPUs (AMD EPYC).", "Our DFT code, HSE06 single point with band energies (33 atoms, 3×3×3 k-mesh, bands at 2 k-points): 2.2 min on 16 vCPUs (AMD EPYC).", "Our DFT code, r²SCAN single point with band energies (33 atoms, 32 k-points, bands at 4 k-points): 27 s on 4 vCPUs (AMD EPYC).", "Our DFT code, r²SCAN DFPT Γ-point phonons, permittivity and Born charges with their ground state (33 atoms, 3×3×3 k-mesh, further k-points of its own for the field's response): 2.7 min on 16 vCPUs (AMD EPYC).", "pydefect, finite-size charge corrections, 17 runs: 2 to 7 s each on 4 vCPUs, summing to 55 s.", "Its runs, timed or not, include those on the perfect crystal, and the semilocal search for the defect's structures."]}}